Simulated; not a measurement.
{"formula": "Ag2(HF)2(HF2)F2", "space_group": "C2/c", "property": "effective masses", "method": {"name": "r²SCAN without spin–orbit coupling or phonons, as the bare bands' conductivity masses, averaged over each edge's carriers at 300 K", "program": "The DFT code and BoltzTraP2 26.3.1"}, "notes": ["A carrier's mass is the harmonic mean over directions.", "The distance to the next band is the least at one k-point, among the states within 0.1 eV of the edge.", "A density-of-states mass is that of one band with both spins which would hold as many carriers.", "The moments are held in their order, which a real crystal may have lost at 300 K. Another order, even of nearly the same energy, can halve or double a heavy mass.", "Values are capped at 50 mₑ. A heavier mass is only rough, and the interpolation's noise can make it far too light.", "Coordinates of k are in the reciprocal axes of the conventional cell.", "The remaining notes are on the crystal's structure and ground state.", "r²SCAN can choose the wrong magnetic order, or give one to a crystal that really has none."], "caution": "Some of these results are doubtful; see the notes after them.", "structure": {"cell": {"a": 10.46, "b": 6.707, "c": 10.281, "beta": 116.65}, "sites": [["Ag", "8f", 0.0685, 0.245, 0.0061], ["H", "4e", 0, 0.5003, 0.25], ["H", "8f", 0.168, 0.0738, 0.7646], ["F", "8f", -0.0157, 0.5016, 0.3523], ["F", "8f", 0.109, 0.0362, 0.628], ["F", "8f", 0.2095, 0.11, 0.8735]], "relaxed_in": "r²SCAN", "starting_structure": "a calculated one from the Alexandria database"}, "values": {"electron_mass_mₑ": 9.6, "electron_masses_by_direction_mₑ": {"along b": 3.9, "at 3° from c": 22, "at 3° from the normal to the bc plane": "over 50"}, "electron_density_of_states_mass_mₑ": 8.8, "effective_density_of_conduction_states_at_300_K_per_cm3": 6.6e+20, "conduction_bottom_at": "near k = (0, 0.45, 0)", "distance_to_the_next_conduction_band_of_its_spin_eV": 0.0, "distance_to_the_conduction_bottom_of_the_other_spin_eV": 3.15, "hole_mass_mₑ": 9.0, "hole_masses_by_direction_mₑ": {"along b": 5.1, "at 6° from the normal to the ab plane": 10, "at 6° from a": 24}, "hole_density_of_states_mass_mₑ": 8.0, "effective_density_of_valence_states_at_300_K_per_cm3": 5.7e+20, "valence_top_at": "zone-boundary point k = (0.5, 0.5, 0)", "distance_to_the_next_valence_band_of_its_spin_eV": 0.0, "distance_to_the_valence_top_of_the_other_spin_eV": 0.3}, "ground_state": {"method": "r²SCAN", "program": "dft", "energy_above_hull_meV_per_atom": 43, "magnetic_order": "ferromagnetic", "kind_of_order_is_decided_in_this_method": false}, "notes_on_the_results": {"notes": ["The conduction band comes within 0.02 eV of its bottom at the zone-boundary point k = (0.5, 0.5, 0) too.", "Electrons, whose edge lies at a point near k = (0, 0.45, 0): 3.88 mₑ along b, 21.5 at 3° from c and 130 at 3° from the normal to the bc plane, with a harmonic mean of 9.61. Their band comes within 0.02 eV of that edge at the zone-boundary point k = (0.5, 0.5, 0), where the gap counts as direct. Their density-of-states mass, that of one band with both spins which would hold as many carriers as all their valleys do, is 8.81 mₑ. At the edge's own wavevector, the next band of its spin lies 0.07 eV higher. Among the states within 0.1 eV of the edge, that vertical distance falls to zero. The other spin's edge lies about 3.15 eV higher.", "The gap of these bands, 0.34 eV, is well under HSE06's, 0.78, so their edges may be other states than the real ones, or have other shapes.", "The remaining notes are on the crystal's structure and ground state.", "The magnetic order is undecided, since the lowest states are too close to rank with confidence.", "Without a U, the gap in r²SCAN of a compound with moments on an open d shell can be several times too narrow."], "on_the_method": {"known_error": "We have no test on magnets or on bands as narrow as its electrons' and holes', whose masses depend strongly on the functional, and whose real carriers often hop as small polarons."}}, "run_times": {"this_property": ["r²SCAN single point with band energies, 6 runs (22 atoms, 144 k-points, spin-polarised): from 15 s (bands at 33 k-points) to 48 s (bands at 320 k-points) on 16 vCPUs, summing to 3.6 min.", "BoltzTraP2, band interpolation and Boltzmann transport (22 atoms, 6 bands, 347 irreducible k-points): 9 s on 4 vCPUs (AMD EPYC).", "Together these used 59 vCPU-minutes."]}}